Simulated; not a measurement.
{"formula": "Li3IrH4", "space_group": "Cmcm", "property": "refractive index and optical absorption", "method": {"name": "r²SCAN by independent particles, moved to HSE06's gap, without excitons, local fields, phonons or spin–orbit coupling", "program": "dft", "known_error": "In our tests on 54 crystals with direct gaps over 1.2 eV, it missed the refractive index measured below the gap by 3% on average, while Abbe numbers were about a quarter too high, and absorption near the edge was often only half the measured."}, "notes": ["If p, d or f levels of Ir form a band edge, spin–orbit coupling mixes them, which can shrink the spread between polarisations.", "The onsets share the error of HSE06's gap. In our tests on nine compounds of Pd, Pt or Ir without moments, none an oxide, fluoride or chloride, HSE06 missed the measured gap by 0.3 eV on average, either way.", "Coordinates of k are in the reciprocal axes of the conventional cell.", "The remaining notes are on the crystal's structure and ground state.", "The ground state's two gaps alone don't show whether spin–orbit coupling has inverted the bands.", "With spin–orbit coupling a gap in r²SCAN is usually too narrow, unless the bands are inverted, so it needn't be nearer the real one than the gap without."], "caution": "Some of these results are doubtful; see the notes after them.", "values": {"refractive_index_at_long_wavelengths": 3.7, "electronic_permittivity": 18.0, "refractive_index_at_589_nm": 1.65, "refractive_index_at_589_nm_by_polarisation": {"along a": 0.31, "along b": 2.3, "along c": 2.34}, "birefringence_at_long_wavelengths": 4.423, "birefringence_at_589_nm": 2.033, "abbe_number": null, "onset_of_direct_absorption_at_1_per_μm_eV": 0.71, "onset_above_band_gap_eV": 0.07, "onset_of_direct_absorption_at_10_per_μm_eV": 0.84, "direct_absorption_at_589_nm_per_μm": null, "efficiency_of_an_ideal_solar_cell_0.5_μm_thick_by_direct_absorption_percent": 20.7}, "structure": {"cell": {"a": 3.809, "b": 8.893, "c": 8.71}, "sites": [["Li", "4c", 0, 0.0145, 0.25], ["Li", "8f", 0, 0.3311, 0.0739], ["Ir", "4c", 0, 0.7062, 0.25], ["H", "8f", 0, 0.1636, 0.6115], ["H", "8f", 0, 0.4323, 0.6212]], "relaxed_in": "r²SCAN", "starting_structure": "a guess, made by putting other elements into another crystal's structure, and relaxing or resizing it with learned potentials"}, "ground_state": {"method": "r²SCAN", "program": "dft", "energy_above_hull_meV_per_atom": 10, "magnetic_order": "none"}, "notes_on_the_results": {"notes": ["Every transition is moved up by 0.31 eV, which makes the least direct gap 0.71 eV, as in HSE06. The band gap in HSE06 is 0.65 eV, and without phonons nothing is absorbed between the two.", "The transition across r²SCAN's least direct gap, at a point near k = (0.53, 0.01, 0.01), is allowed: its Kane energy 2|p|²/m is 3.05 eV, as a mean over polarisations (9.2 along a, 0.00 along b and 0.00 along c).", "Some polarisation reaches 1 per μm at 0.71 eV, and at 0.93 eV all of them do, a spread of 0.22 eV. By axis, it is first reached at 0.71 eV along a, 0.93 eV along b and 0.89 eV along c.", "Up to 8 eV, the mean ε₂, smoothed by 0.1 eV, has peaks of 47 at 1.0 eV and 6.6 at 7.3 eV.", "Light of 589 nm lies above the direct gap, so the index there is the real part of a complex one, which we haven't tested and which can change fast with the wavelength. The mean index rises by 0.0550 from 656 to 486 nm, for an Abbe number of 11.8, which doesn't count, since the crystal absorbs at or near those wavelengths.", "The mean indices, the absorption, its onsets and the efficiency are from n and k averaged over the three principal polarisations, whose permittivities are the eigenvalues of the complex tensor. The electronic permittivity is the mean of those eigenvalues in the static limit, and so needn't be the mean index squared. At 589 nm the three polarisations have indices of 0.31, 2.30 and 2.34, and coefficients 4πk/λ of 75, 0.24 and 0.17 per μm. Where the polarisations differ much, a real film or powder can be far from their mean, depending on its grains' size and orientation. For the first polarisation, ε₁ is negative, and a flat face would reflect 91% of the light, so the coefficient says how fast light dies away inside the crystal, and not how much of a beam is absorbed. No mean absorption is given at that wavelength, since at least one polarisation both absorbs and has a negative ε₁, with a reflectance of over 90%, so its coefficient is no fair measure of its absorption. Strong transitions at lower photon energies push at least one polarisation's ε₁ near or below zero there. Local fields and those transitions' lifetimes would move and weaken that resonance, so the values at this wavelength are only rough.", "Sunlight (AM1.5G) offers 61.1 mA/cm² above the band gap of 0.65 eV, of which a film 500 nm thick on a mirror, with no reflection at its front, absorbs 59.8 by direct transitions. With only the radiative loss of a perfect absorber with that gap, a film's efficiency would be 20.7%.", "Part of the solar current comes from photon energies at which a polarisation has a negative ε₁, and a flat face would reflect over 90% of its light. Leaving those k out would lower the efficiency from 20.7 to 16.3%.", "Spin–orbit coupling, which is left out, narrows the least direct gap by 0.15 eV, and may move the onsets by as much.", "The remaining notes are on the crystal's structure and ground state.", "In r²SCAN, a gap as narrow as this crystal's is often half the real one, or less."]}, "run_times": {"this_property": ["HSE06 single point with band energies (16 atoms, 108 k-points, bands at 6 k-points): 16 s on 16 vCPUs (Intel Xeon).", "HSE06 single point (16 atoms, 108 k-points): 10 s on 16 vCPUs (Intel Xeon).", "r²SCAN single point with independent-particle optics (16 atoms, 240 k-points, 60-point k-mesh for the optics, 78 bands, k·p interpolation between the k-points): 43 s on 4 vCPUs (Intel Xeon).", "r²SCAN single point with independent-particle optics (16 atoms, 240 k-points, 1 k-point for the optics, 29 empty bands): 11 s on 4 vCPUs (Intel Xeon).", "Together these used 11 vCPU-minutes."]}}